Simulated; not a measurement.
{"formula": "CuGaGeTe4", "space_group": "I-4", "property": "lattice thermal conductivity", "of": {"temperature_K": 300}, "method": {"name": "the phonons' Boltzmann equation with three-phonon, four-phonon and isotope scattering, and wave-like tunnelling between branches, on forces from r²SCAN+rVV10", "program": "The DFT code, phono3py 4.13 and FourPhonon 1.3, with our own scripts for the force constants", "known_error": "In our test of r²SCAN near 300 K on 44 crystals that are bonded in three dimensions, it lay typically 13% above single crystals' measured values and 50% above polycrystals', and one in ten was off by a factor of 2."}, "notes": ["The crystal is taken as perfectly ordered, and any mixing of its elements on one kind of site, as in a solid solution, would usually lower the conductivity, and greatly if their masses differ widely.", "The conductivity is a mean over directions, for the perfect lattice as it is at 0 K, whether or not that survives to this temperature.", "The force constants were fitted to the forces in 206 randomly displaced supercells, with Born charges found by perturbation theory with r²SCAN.", "The strongest bonds set the cubic forces' share, which says little of a loosely held atom.", "The carriers' medians are weighted by the heat that each mode carries, and that of the free path needn't be the product of the other two. These medians follow whichever modes still carry the heat, so more scattering can raise them.", "Branches are counted from the lowest at each wavevector.", "The phonons' mesh has 1,210 wavevectors, and a listed mode's share of the heat is that of all its equivalent wavevectors together. The modes nearest Γ also stand for the longer waves that the mesh misses, so their shares, and those of the lowest frequencies, depend on the mesh.", "Tunnelling between branches is in the conductivity, and is left out of the shares of the heat and of the medians.", "The grains' walls are taken to scatter every phonon. The values by axis within one grain include tunnelling.", "Wavevectors q are in the reciprocal axes of the conventional cell.", "The values leave out spin–orbit coupling.", "The remaining notes are on the crystal's structure and ground state.", "r²SCAN+rVV10 puts Cu's and Ag's filled d levels too high, so such a compound's gap is typically 0.6 to 1.1 eV too narrow, and can close.", "With spin–orbit coupling a gap in r²SCAN+rVV10 is usually too narrow, so it needn't be nearer the real one than the gap without."], "caution": "Some of these results are doubtful; see the notes after them.", "values": {"conductivity_W_per_m_K": 5.0, "conductivity_by_axis_W_per_m_K": {"a": 5.1, "b": 5.1, "c": 4.6}, "isotopically_pure_conductivity_W_per_m_K": 5.1, "conductivity_in_100_nm_grains_W_per_m_K": 2.9, "conductivity_by_axis_within_one_100_nm_grain_W_per_m_K": {"a": 3.0, "b": 3.0, "c": 2.5}, "frequency_below_which_heat_is_carried_in_100_nm_grains_cm-1": {"50%": 42, "90%": 74}, "percent_of_heat_by_the_lowest_three_branches_in_100_nm_grains": 70, "lattice_thermal_diffusivity_mm2_per_s": 3.6, "isochoric_heat_capacity_MJ_per_m3_K": 1.38, "heat_carriers": {"median_free_path_nm": 71, "median_speed_km_per_s": 1.7, "median_lifetime_ps": 38, "percent_of_heat_capacity_that_carries_half_the_heat": 1.7}, "frequency_below_which_heat_is_carried_cm-1": {"50%": 36, "90%": 68}, "percent_of_heat_by_frequency_cm-1": {"0 to 20": 19, "20 to 30": 17, "30 to 40": 24, "40 to 50": 17, "50 to 60": 8, "60 to 70": 7, "70 to 80": 5, "over 80": 4}, "percent_of_heat_by_branch": {"1": 30, "2": 28, "3": 23, "4": 3, "5": 4, "6": 4, "7 to 21": 8}, "modes_that_carry_the_most_heat": [{"branch": 3, "at": "q = (1/11, 0, 0)", "equivalent_wavevectors": 4, "frequency_cm-1": 16, "speed_km_per_s": 3.1, "lifetime_ps": 130, "percent_of_heat": 3.2}, {"branch": 3, "at": "q = (1/11, 0, 1/5)", "equivalent_wavevectors": 8, "frequency_cm-1": 26, "speed_km_per_s": 3.2, "lifetime_ps": 52, "percent_of_heat": 2.4}, {"branch": 1, "at": "q = (1/11, 0, 1/5)", "equivalent_wavevectors": 8, "frequency_cm-1": 12, "speed_km_per_s": 1.6, "lifetime_ps": 200, "percent_of_heat": 2.3}, {"branch": 1, "at": "q = (1/11, 0, 0)", "equivalent_wavevectors": 4, "frequency_cm-1": 11, "speed_km_per_s": 2.2, "lifetime_ps": 170, "percent_of_heat": 2.0}, {"branch": 2, "at": "q = (1/11, 0, 0)", "equivalent_wavevectors": 4, "frequency_cm-1": 12, "speed_km_per_s": 2.3, "lifetime_ps": 160, "percent_of_heat": 2.0}, {"branch": 3, "at": "q = (1/11, 1/11, 1/5)", "equivalent_wavevectors": 8, "frequency_cm-1": 34, "speed_km_per_s": 3.3, "lifetime_ps": 42, "percent_of_heat": 1.8}, {"branch": 3, "at": "q = (0, 0, 1/5)", "equivalent_wavevectors": 2, "frequency_cm-1": 18, "speed_km_per_s": 3.1, "lifetime_ps": 130, "percent_of_heat": 1.8}, {"branch": 2, "at": "q = (1/11, 0, 1/5)", "equivalent_wavevectors": 8, "frequency_cm-1": 18, "speed_km_per_s": 2.3, "lifetime_ps": 72, "percent_of_heat": 1.7}], "heat_capacity_weighted_anharmonic_linewidth_percent_of_frequency": 1.2, "cubic_forces_at_classical_thermal_displacements_percent_of_harmonic": 19, "four_phonon_percent_of_heat_carrying_phonons_scattering": 8, "tunnelling_percent_of_conductivity": 1}, "structure": {"cell": {"a": 5.891, "c": 11.668}, "sites": [["Cu", "2a", 0, 0, 0], ["Ga", "2c", 0, 0.5, 0.25], ["Ge", "2b", 0, 0, 0.5], ["Te", "8g", 0.2271, 0.2667, 0.868]], "relaxed_in": "r²SCAN+rVV10", "starting_structure": "a calculated one, made by putting other elements into a structure from the Materials Project or the Crystallography Open Database and relaxing it with the learned potential PET-OMat"}, "ground_state": {"method": "r²SCAN+rVV10", "program": "dft", "energy_above_hull_meV_per_atom": 0, "magnetic_order": "none"}, "notes_on_the_results": {"notes": ["The conductivity would be 10% higher without four-phonon scattering, and 1% lower in the relaxation-time approximation.", "Our own correction for the longest sound waves, which phono3py's mesh samples poorly, gives 10% of the conductivity.", "By the fitted force constants, the lowest optical mode at Γ is 59 cm⁻¹, moving the atoms mostly perpendicular to c, with 72% of its kinetic energy on Te and 13% on Cu; and the lowest mode of the waves that double the cell, at q = (1/2, 1/2, 0), is 38 cm⁻¹, with 69% of its kinetic energy on Te and 15% on Ga. Under 40 cm⁻¹ the fit can be off by tens of cm⁻¹, and can hide a weak instability. A mode can be low because its atoms are heavy, so these shares needn't show which atom is held most loosely.", "A separate calculation of its harmonic spectrum, by frozen waves, found no imaginary mode at its own wavevectors."]}, "run_times": {"this_property": ["Drawing of randomly displaced supercells: 2 s on 4 vCPUs (AMD EPYC).", "r²SCAN+rVV10 single point, 38 runs: from 13 s (28 atoms, 32 k-points) to 3.2 min (35 atoms, 60 k-points) on 16 vCPUs, summing to 18 min.", "r²SCAN+rVV10 single point, 164 runs: from 22 s (21 atoms, 32 k-points) to 6.6 min (35 atoms, 30 k-points) on 4 vCPUs, summing to 3.6 h.", "r²SCAN+rVV10 single point, 8 runs: from 3 s (35 atoms, 20 k-points) to 4 s (35 atoms, 3×3×3 k-mesh) on one H100 GPU, summing to 27 s.", "r²SCAN DFPT permittivity and Born charges with their ground state (7 atoms, 200 k-points, 600-point k-mesh for the density and further k-points of its own for the field's response): 9.3 min on 4 vCPUs (Intel Xeon 6975P-C).", "phono3py and FourPhonon, phonon Boltzmann transport with three-phonon scattering and randomly sampled four-phonon processes, after a fit of force constants to given forces (7 atoms, 1,210 three-phonon q-points): 2.6 min on 16 vCPUs (AMD EPYC).", "Together these used 20 vCPU-hours and 27 s of an H100."]}}